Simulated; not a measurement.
{"formula": "Ag2BeSnSe4", "space_group": "I-42m", "property": "point defect", "of": {"defect": "Se vacancy"}, "method": {"name": "HSE06 supercell at one k-point, with the atoms held where r²SCAN+rVV10 left them after a search in PBEsol, and corrected for its size", "program": "VASP 6.6.1, with our DFT code for the band gap and the permittivities, and pydefect 0.10.1 for the correction", "known_error": "Seven anion vacancies' levels were 0.5 eV from measured ones on average."}, "notes": ["The remaining notes are on the crystal's structure and ground state.", "The ground state's two gaps alone don't show whether spin–orbit coupling has inverted the bands.", "r²SCAN+rVV10 puts Cu's and Ag's filled d levels too high, so such a compound's gap is typically 0.6 to 1.1 eV too narrow, and can close."], "caution": "Some of these results are doubtful; see the notes after them.", "values": {"host_band_gap_eV": 0.72, "stable_charges": [0], "further_charges_may_be_stable": true, "transition_levels": []}, "structure": {"cell": {"a": 5.52, "c": 12.643}, "sites": [["Ag", "4d", 0, 0.5, 0.25], ["Be", "2a", 0, 0, 0], ["Sn", "2b", 0, 0, 0.5], ["Se", "8i", 0.2254, 0.2254, 0.1116]], "relaxed_in": "r²SCAN+rVV10", "starting_structure": "a calculated one, made by putting other elements into a structure from the Materials Project or the Crystallography Open Database and relaxing it with the learned potential PET-OMat"}, "ground_state": {"method": "r²SCAN+rVV10", "program": "our DFT code", "energy_above_hull_meV_per_atom": 54, "magnetic_order": "none"}, "notes_on_the_results": {"notes": ["Charges from +2 to 0 were calculated, in a supercell of 48 atoms whose images lie 10.8 Å apart. There, at one mean-value k-point, away from Γ, VASP relaxed six defect structures with PBEsol, and then, with r²SCAN+rVV10, the best at each charge that the defect held. A relaxation stops, often at its first step in the second functional, once it is predicted to gain under 4 meV more in the first or 8 meV in the second, and that gain is counted. One that runs out of steps may have up to 50 meV left. The size correction (after Kumagai and Oba) uses a static permittivity of 9.5 to 12.0 by axis, from our DFT code's perturbation theory with r²SCAN. That functional gives this crystal a direct gap of only 0.19 eV, so the permittivity is a rough one, from a coarse k-mesh that avoids the points of high symmetry.", "VASP then ran HSE06 on one of the defect's structures and on the perfect cell, with the atoms held. Those are the states that were stable in r²SCAN or might become so, and the hybrid hasn't tested any other charge. The valence-band top is the perfect cell's highest level, moved by r²SCAN's step from its k-point to the true top, and the gap of 0.7 eV is HSE06's by our DFT code. These values leave out spin–orbit coupling, which narrows the ground state's gap by 0.06 eV.", "The defect is neutral at every Fermi level, with no level found in the gap. No positive state was found to be stable in the gap. No negative state was found to be stable in the gap.", "Counting from the valence-band top, the study from r²SCAN+rVV10's energies, in the same gap, has no level in the gap.", "At a charge of 0, its nearest Be (at first 2.26 Å away) moves about 0.65 Å outwards, its nearest Sn (at first 2.57 Å away) moves about 0.45 Å inwards, and its 2 nearest Ag (at first 2.63 Å away) move about 0.65 Å inwards.", "No run was made at a negative charge, since the search stops where PBEsol shows no level of the defect's own for more electrons, so such a state isn't ruled out."]}, "run_times": {"this_property": ["Our DFT code, r²SCAN single point, 2 runs (8 atoms): 7 s (75 k-points) and 14 s (200 k-points) on 4 vCPUs (AMD EPYC).", "Our DFT code, r²SCAN single point with band energies, 3 runs (8 atoms, 147 k-points): from 9 s (bands at 3 k-points) to 18 s (bands at 70 k-points) on 4 vCPUs (AMD EPYC), summing to 37 s.", "Our DFT code, HSE06 single point with band energies, 2 runs (8 atoms, 75 k-points): 51 s (bands at 1 k-point) and 80 s (bands at 3 k-points) on 16 vCPUs (AMD EPYC).", "Our DFT code, HSE06 single point (8 atoms, 75 k-points): 19 s on 16 vCPUs (AMD EPYC).", "Our DFT code, r²SCAN single point with band energies (8 atoms, 147 k-points, bands at 4 k-points): 10 s on 4 vCPUs (Intel Xeon 6975P-C).", "Our DFT code, r²SCAN DFPT permittivity and Born charges with their ground state (8 atoms, 75 k-points): 32 min on 4 vCPUs (Intel Xeon Platinum 8124M).", "Our DFT code, r²SCAN DFPT Γ-point phonons with their ground state (8 atoms, 75 k-points): 54 min on 4 vCPUs (Intel Xeon 6975P-C).", "pydefect, finite-size charge corrections, 3 runs: 2 to 3 s each on 4 vCPUs (AMD EPYC), summing to 8 s.", "Its runs, timed or not, include those on the perfect crystal, and the semilocal search for the defect's structures."]}}